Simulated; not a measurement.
{"formula": "Ta2BeP", "space_group": "P2_1/m", "property": "orbital make-up of the electronic states", "method": {"name": "r²SCAN, with Löwdin's projections of the states", "program": "our DFT code", "known_error": "In our tests on 61 crystals, our DFT code and VASP agreed within 0.05 eV on a centre and 1 point on a share nine times in ten, but another choice of orbitals often changes a share by 10 to 60% of itself, and typically moves a centre by 0.1 eV, or by 0.3 for an early metal's d and 0.7 for a metal's p."}, "notes": ["Our DFT code projects the states on free atoms' orbitals, made orthogonal by Löwdin's method, and our own script averages over energy, so counts and shares are approximate.", "A shell's centre is the mean energy of the middle 80% of its filled states, over all its element's atoms, and its marks are the means around their 10% and 90% points. Its count includes its share of the bonds, so a formally empty shell has one too.", "Energies are from the Fermi level, and states are counted down to −17 eV. A shell may have gaps between its marks, so its centre is a mean and needn't be a level. Weight in a distant band can pull a mark far out, and the centre too.", "Densities of states are of both spins, and are converged to about 5%, except beside narrow peaks and in dips. Those at the Fermi level are averaged over about 0.1 eV, so beside a steep edge they take in its tail.", "The rest of the states lies in shells that aren't named, such as most elements' outer s, or in no orbital, as between the atoms. Most metals' empty p shells aren't projected on, so their neighbours' counts and shares take in part of that weight.", "These states are calculated without spin–orbit coupling, which would split Ta 5d."], "values": {"filled_shells": {"Ta 5d": {"electrons_per_atom": 4.2, "centre_eV": -3.32, "lower_mark_eV": -7.5, "upper_mark_eV": -0.8}, "P 3p": {"electrons_per_atom": 3.4, "centre_eV": -6.25, "lower_mark_eV": -8.4, "upper_mark_eV": -3.6}}, "states_at_the_fermi_level_per_eV_per_atom": 0.42, "mean_states_per_eV_per_atom_in_ranges_from_the_fermi_level": {"−1.5 to 0 eV": 0.26, "−0.3 to 0 eV": 0.38, "0 to 0.3 eV": 0.39, "0 to 1.5 eV": 0.41}, "shares_at_the_fermi_level_percent": {"Ta 5d": 81, "P 3p": 5, "the rest": 14}, "states_at_the_fermi_level_per_eV_per_atom_of_its_element": {"Ta 5d": 0.68, "P 3p": 0.09}}, "structure": {"cell": {"a": 4.853, "b": 3.441, "c": 6.833, "beta": 110.44}, "sites": [["Ta", "2e", 0.2029, 0.25, 0.4295], ["Ta", "2e", 0.2068, 0.25, 0.9245], ["Be", "2e", 0.6459, 0.25, 0.2857], ["P", "2e", 0.6367, 0.25, 0.7831]], "relaxed_in": "r²SCAN", "starting_structure": "a calculated one from the Alexandria database"}, "ground_state": {"method": "r²SCAN", "program": "our DFT code", "energy_above_hull_meV_per_atom": 0, "magnetic_order": "none"}, "notes_on_the_results": {"notes": ["Within 1.5 eV of the Fermi level the density of states, per eV and atom and averaged over about 0.1 eV, is highest (0.47) at +1.15 eV. Within 1.5 eV of the Fermi level it is lowest (0.17) at −1.00 eV."]}, "run_times": {"this_property": ["Our DFT code, r²SCAN single point with density of states (8 atoms, 480 k-points, 2,850-point k-mesh for the density of states): 14 s on 16 vCPUs (AMD EPYC)."]}}